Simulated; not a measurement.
{"formula": "CoIr6Ga5", "space_group": "Immm", "property": "plasma frequency and Fermi velocity", "method": {"name": "r²SCAN", "program": "The DFT code and BoltzTraP2 26.3.1", "known_error": "In our tests on 28 metals, its plasma frequencies missed the measured ones by 13% in the median and were mostly too high, most of all in the magnets Fe and FeSn, at 1.7 and 2.6 times the measured."}, "notes": ["BoltzTraP2 interpolated the bands from 1455 irreducible k-points. The sums over the Fermi surface are at 300 K, without spin–orbit coupling. The plasma frequency is Drude's, unscreened. All electrons are taken to have one mean free path λ, which isn't calculated. Correlations that make electrons heavier are left out.", "These are the figures of the magnetic order that is given, and can change much with that order.", "The remaining notes are on the crystal's structure and ground state.", "r²SCAN can give a metal moments that are too large, or that the real one lacks, and can choose the wrong order."], "structure": {"cell": {"a": 4.251, "b": 6.03, "c": 12.788}, "sites": [["Co", "2a", 0, 0, 0], ["Ir", "4h", 0, 0.2456, 0.5], ["Ir", "8l", 0, 0.252, 0.1683], ["Ga", "2d", 0.5, 0, 0.5], ["Ga", "4i", 0, 0, 0.3324], ["Ga", "4j", 0.5, 0, 0.1606]], "relaxed_in": "r²SCAN", "starting_structure": "a calculated one from the Alexandria database"}, "values": {"plasma_frequency_eV": 4.02, "rms_fermi_velocity_1e5_m_per_s": 7.62, "resistivity_times_mean_free_path_1e-16_ohm_m2": 24.9, "lowest_plasma_frequency_eV": 3.71, "highest_plasma_frequency_eV": 4.22, "resistivity_times_mean_free_path_along_best_axis_1e-16_ohm_m2": 23.2, "resistivity_times_mean_free_path_along_worst_axis_1e-16_ohm_m2": 28.4, "spin_polarisation_of_current_percent": 31}, "ground_state": {"method": "r²SCAN", "program": "dft", "energy_above_hull_meV_per_atom": 0, "magnetic_order": "ferromagnetic"}, "notes_on_the_results": {"notes": ["The plasma frequency is 4.22 eV along b, 4.13 along a and 3.71 along c, with a root mean square of 4.02.", "The resistivity times λ is 23.2 × 10⁻¹⁶ Ω m² along b, 23.8 along a and 28.4 along c, with a harmonic mean of 24.9.", "The mean plasma frequency is 3.26 eV for the majority spin and 2.37 eV for the minority spin, which add in squares. In these sums the two spins have 0.08 and 0.06 states per eV and atom, with root-mean-square velocities of 8.25 and 6.74 × 10⁵ m/s. With one relaxation time, the current's spin polarisation is 31%, in favour of the majority spin."]}, "run_times": {"this_property": ["r²SCAN single point with band energies, 9 runs (12 atoms, 540 k-points, spin-polarised): from 23 s (bands at 93 k-points) to 54 s (bands at 320 k-points) on 16 vCPUs (AMD EPYC), summing to 6.2 min.", "BoltzTraP2, band interpolation and Boltzmann transport, 4 runs (12 atoms, 11 bands): from 14 s (93 irreducible k-points) to 37 s (1,455 irreducible k-points) on 4 vCPUs, summing to 88 s.", "Together these used 1.7 vCPU-hours."]}}